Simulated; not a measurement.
{"material": "amorphous Ge₂₉As₁₆S₅₅", "family": "infrared chalcogenide glasses", "design": {"base": "S", "second": "Ge", "second_percent": 29, "third": "As", "third_percent": 16, "fourth": null, "fourth_percent": 0}, "nominal_atomic_percent": {"As": 16.0, "Ge": 29.0, "S": 55.0}, "method": "One cell of this glass, which learned potentials quenched from the melt and DFT then relaxed. One cell's values scatter about the glass's. The melts were cooled under a load, which was chosen to bring six trial glasses near their measured densities. So fast a quench leaves more disorder than a real glass has, and the composition may really crystallise or unmix. VASP then calculated the cells in r²SCAN+rVV10 at one k-point, without spin. A cell counts as relaxed if no force is over 0.15 eV/Å. A learned potential proposes how the ions follow a strain or a field, and directions in which it slides are pinned. That can leave one cell's modulus a fifth too high. The moduli are Voigt's averages, an upper bound. Neighbours are counted within 0.4 Å of the sum of their covalent radii but not across four-membered rings, and their means are over the atoms. The mean bond length averages each kind of bond's median. The formation energy is from the elements' crystals and molecules, whose runs had their own cutoff and k-meshes, with no correction. The electrons' responses are plain r²SCAN's. The spectrum is of independent electrons on a finer mesh, with the empty bands raised by HSE06's shift. Tauc's line is fitted where α is 100,000 to 400,000 per cm. The index is at 1550 nm, from that spectrum alone. The index leaves out the defects' absorption, below the Tauc gap or under 0.25 eV in r²SCAN. A nearly gapless cell's index can be a fifth from the others'.", "check_against_measurements": {"summary": "Against measurements on chalcogenide films and glasses, this method's mean error, and its root-mean-square error in a change, were: density 3% low and 4% (32 cases, and 1 with no value); Young's modulus 14% low and 20% (32 cases); index 7% high and 11% (18 cases); dielectric constant κ 4% high and 24% (8 cases, and 2 with no value); Tauc gap 22% low and 29% (27 cases). Over amorphous materials of all sorts, they were 1% high and 2% for 50 bond lengths, and 1% high and 13% for 53 coordination numbers. Between like materials the Tauc gap did no better than predicting no change. There were too few cases to judge dielectric constant κ. No formation energy or thermal conductivity was compared.", "properties": {"density": {"bar": "met", "least_change_taken_as_resolved": "10%"}, "Young's modulus": {"bar": "missed, with an error in a change of 20%, against a bar of 13% and 44% for predicting no change", "least_change_taken_as_resolved": "22%"}, "refractive index": {"bar": "missed, with an error in a change of 11%, against a bar of 3.5% and 22% for predicting no change", "least_change_taken_as_resolved": "13%"}, "mean bond length": {"bar": "missed, with an error in a change of 2.7% among films, against a bar of 2% and 22% for predicting no change", "least_change_taken_as_resolved": "4%"}, "mean coordination number": {"bar": "missed, with an error in a change of 13% (15% among films), against a bar of 10% and 69% for predicting no change", "least_change_taken_as_resolved": "17%"}}, "failed": {"Tauc gap, between like materials": "an error in a change of 29%, against a bar of 9% and 24% for predicting no change"}}, "atoms_in_the_cell": {"As": 16, "Ge": 29, "S": 55}, "density_g_per_cm3": 3.202, "youngs_modulus_gpa": 20.751, "mean_coordination": 2.7, "mean_bond_length_angstrom": 2.29, "formation_energy_ev_per_atom": -0.179, "bulk_modulus_gpa": 14.287, "shear_modulus_gpa": 8.248, "failures": [], "structure_from_the_learned_potential": {"cubic_cell_side_angstrom": 13.798, "positions_angstrom": {"As": [[7.381, 0.958, 0.146], [3.098, 0.04, 11.354], [4.469, 7.334, 12.27], [3.089, 4.304, 2.922], [4.35, 9.627, 11.236], [3.765, 13.281, 2.842], [7.782, 12.3, 4.135], [13.553, 2.633, 7.189], [11.344, 11.585, 5.042], [10.017, 13.435, 4.047], [10.366, 12.85, 1.605], [1.927, 9.468, 8.631], [6.524, 1.47, 11.63], [4.335, 1.481, 12.903], [7.132, 4.01, 5.096], [4.26, 8.744, 8.887]], "Ge": [[2.361, 10.513, 5.613], [9.657, 4.172, 13.778], [8.412, 11.394, 1.878], [0.773, 8.909, 11.47], [0.068, 5.824, 12.625], [8.817, 11.22, 7.464], [1.689, 4.051, 9.648], [10.956, 13.327, 9.807], [6.512, 0.787, 6.144], [0.132, 1.025, 10.451], [5.897, 9.478, 4.463], [6.546, 12.64, 13.054], [4.184, 10.67, 2.944], [9.799, 0.63, 13.456], [7.124, 5.571, 11.606], [4.475, 7.45, 2.23], [11.047, 6.017, 0.748], [3.182, 13.717, 5.25], [12.008, 6.715, 4.075], [12.605, 3.393, 5.001], [11.392, 10.145, 3.026], [8.557, 9.843, 10.521], [6.273, 4.635, 1.164], [11.358, 7.949, 11.529], [1.15, 1.554, 3.12], [4.527, 6.428, 9.899], [11.478, 2.68, 8.567], [5.38, 11.025, 8.315], [10.047, 5.168, 6.441]], "S": [[2.278, 1.992, 4.977], [11.353, 6.968, 6.19], [2.058, 10.123, 3.502], [12.565, 9.831, 11.268], [10.366, 11.229, 9.095], [6.659, 13.086, 10.891], [7.338, 12.903, 7.477], [6.578, 6.698, 1.842], [2.292, 10.522, 11.645], [1.12, 7.649, 9.663], [4.651, 10.804, 6.029], [10.261, 6.187, 2.824], [10.727, 12.973, 12.026], [11.055, 2.41, 0.024], [4.479, 0.573, 6.99], [1.966, 1.792, 9.394], [2.988, 5.987, 1.423], [12.764, 1.657, 3.557], [6.718, 0.507, 3.935], [1.053, 0.28, 12.346], [12.96, 8.55, 3.223], [1.43, 8.758, 6.563], [1.531, 13.266, 2.44], [0.985, 7.736, 13.305], [10.232, 4.553, 8.584], [6.734, 7.676, 12.288], [10.679, 8.028, 13.647], [5.604, 4.371, 12.808], [12.336, 6.013, 11.035], [13.113, 13.157, 9.218], [7.423, 9.649, 8.279], [12.376, 2.582, 10.686], [12.108, 11.497, 1.347], [8.23, 3.659, 1.602], [10.372, 3.47, 5.032], [1.581, 12.493, 6.297], [4.414, 7.653, 4.421], [9.026, 4.441, 11.658], [0.207, 4.666, 8.07], [4.149, 9.333, 1.059], [9.715, 7.919, 10.041], [13.653, 5.189, 4.14], [9.88, 1.042, 8.631], [9.683, 10.209, 5.731], [7.323, 10.714, 0.014], [13.086, 5.095, 0.769], [1.66, 4.427, 11.87], [7.94, 5.829, 6.039], [4.236, 13.018, 13.405], [3.71, 4.587, 8.924], [1.78, 3.03, 1.574], [7.33, 2.69, 6.926], [9.312, 9.446, 2.499], [5.064, 3.245, 2.376], [6.633, 5.692, 9.465]]}}, "structure_relaxed_by_dft": {"cubic_cell_side_angstrom": 13.801, "positions_angstrom": {"As": [[7.41, 1.334, 13.334], [2.82, 0.208, 10.91], [4.476, 7.443, 12.253], [3.211, 4.357, 2.923], [4.334, 9.611, 10.993], [3.927, 13.303, 2.777], [7.793, 12.199, 4.417], [13.556, 2.695, 7.1], [11.198, 11.042, 5.536], [10.067, 13.106, 4.847], [10.6, 13.277, 2.234], [1.933, 9.324, 8.46], [6.351, 1.284, 11.07], [4.216, 1.446, 12.503], [7.435, 3.837, 5.2], [4.252, 8.549, 8.687]], "Ge": [[2.349, 10.459, 5.477], [9.761, 4.146, 13.742], [8.663, 11.72, 2.132], [0.746, 8.896, 11.358], [0.107, 5.786, 12.612], [8.647, 10.913, 7.658], [1.69, 4.026, 9.677], [10.85, 13.313, 9.625], [6.428, 0.777, 6.36], [13.688, 0.976, 10.266], [5.917, 9.476, 4.41], [6.519, 12.9, 13.16], [4.257, 10.692, 2.815], [9.786, 0.502, 13.463], [7.149, 5.682, 11.626], [4.566, 7.465, 2.117], [11.151, 5.961, 0.766], [3.208, 13.595, 5.209], [12.229, 6.679, 4.035], [12.522, 3.611, 4.93], [11.414, 10.116, 3.253], [8.688, 9.984, 10.756], [6.369, 4.662, 1.124], [11.357, 7.957, 11.621], [1.248, 1.598, 3.193], [4.517, 6.405, 9.909], [11.424, 2.691, 8.408], [5.292, 11.589, 8.303], [9.931, 5.203, 6.397]], "S": [[2.469, 1.941, 5.043], [11.411, 6.872, 6.123], [2.121, 10.128, 3.338], [12.551, 9.865, 11.417], [10.396, 11.127, 9.008], [6.599, 12.827, 10.888], [7.32, 12.808, 7.657], [6.683, 6.745, 1.76], [2.285, 10.509, 11.424], [0.85, 7.651, 9.498], [4.594, 10.699, 5.974], [10.437, 6.06, 2.875], [10.761, 13.023, 11.812], [11.083, 2.393, 13.675], [4.403, 0.235, 7.152], [1.838, 1.689, 9.247], [3.085, 5.975, 1.356], [12.895, 1.71, 3.638], [6.884, 0.517, 4.2], [0.878, 0.257, 12.121], [13.039, 8.56, 3.155], [1.419, 8.662, 6.378], [1.705, 13.338, 2.387], [1.167, 7.679, 13.147], [10.223, 4.596, 8.53], [6.749, 7.819, 12.235], [10.764, 8.01, 13.763], [5.642, 4.463, 12.791], [12.339, 6.021, 11.064], [12.991, 13.191, 8.896], [7.184, 9.715, 8.79], [12.257, 2.609, 10.551], [12.212, 11.771, 1.949], [8.32, 3.71, 1.599], [9.773, 3.428, 5.067], [1.525, 12.415, 6.187], [4.459, 7.63, 4.314], [9.051, 4.55, 11.657], [0.272, 4.672, 8.07], [4.231, 9.344, 0.924], [9.684, 7.96, 10.179], [0.156, 5.286, 4.176], [9.775, 1.083, 8.495], [9.276, 9.826, 5.874], [7.296, 11.101, 0.397], [13.228, 5.121, 0.809], [1.565, 4.219, 11.912], [7.798, 5.857, 6.089], [4.258, 13.171, 13.457], [3.801, 4.403, 9.136], [1.892, 3.063, 1.63], [6.902, 2.731, 7.198], [9.355, 9.606, 2.52], [5.177, 3.279, 2.363], [6.646, 5.725, 9.474]]}}, "run_times": ["melt and quench on a learned NEP in LAMMPS, and an anneal on PET-MAD-S 1.6, 6 runs (100 atoms): 772 to 1,557 s each on 4 vCPUs (AMD EPYC, Intel Xeon).", "r²SCAN+rVV10 relaxation in VASP, 6 runs (100 atoms): 372 to 7,553 s each on 16 vCPUs (AMD EPYC).", "r²SCAN response to a field in VASP, 2 runs (100 atoms): 2,012 to 3,920 s each on 16 vCPUs (AMD EPYC).", "r²SCAN+rVV10 force constants in VASP, 2 runs (100 atoms): 655 to 955 s each on 16 vCPUs (AMD EPYC).", "r²SCAN+rVV10 elastic constants in VASP, 6 runs (100 atoms): 788 to 4,052 s each on 16 vCPUs (AMD EPYC, Intel Xeon).", "HSE06 levels in VASP, 4 runs (100 atoms): 128 to 1,866 s each on 16 vCPUs (AMD EPYC).", "r²SCAN optical spectrum in VASP, 4 runs (100 atoms): 561 to 997 s each on 16 vCPUs (AMD EPYC).", "r²SCAN response to a field in VASP, with no result, 2 runs: 118 to 415 s each on 16 vCPUs (AMD EPYC)."]}